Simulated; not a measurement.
{"formula": "TiGeO4", "space_group": "Cmmm", "property": "orbital make-up of the electronic states", "method": {"name": "r²SCAN, with Löwdin's projections of the states", "program": "our DFT code", "known_error": "In our tests on 61 crystals, our DFT code and VASP agreed within 0.05 eV on a centre and 1 point on a share nine times in ten, but another choice of orbitals often changes a share by 10 to 60% of itself, and typically moves a centre by 0.1 eV, or by 0.3 for an early metal's d and 0.7 for a metal's p."}, "notes": ["Our DFT code projects the states on free atoms' orbitals, made orthogonal by Löwdin's method, and our own script averages over energy, so counts and shares are approximate.", "A shell's centre is the mean energy of the middle 80% of its filled states, over all its element's atoms, and its marks are the means around their 10% and 90% points. Its count includes its share of the bonds, so a formally empty shell has one too.", "What a shell has below the lowest energy that is counted, as in the 2s bands of N, O and F, is left out, so its count can be short.", "Energies are from the valence-band top, and states are counted down to −12 eV, or −17 for Ge 4s. A shell may have gaps between its marks, so its centre is a mean and needn't be a level. Weight in a distant band can pull a mark far out, and the centre too.", "The shares of the highest filled and the lowest empty state are means over any states that are degenerate with them. Those within 0.3 eV can differ, since a flatter band nearby can outweigh that state.", "The rest of the states lies in shells that aren't named, such as most elements' outer s, or in no orbital, as between the atoms. Most metals' empty p shells aren't projected on, so their neighbours' counts and shares take in part of that weight.", "The remaining notes are on the crystal's structure and ground state.", "The gap in r²SCAN is typically 20 to 30% too narrow, by our tests."], "structure": {"cell": {"a": 6.384, "b": 6.42, "c": 2.894}, "sites": [["Ti", "2a", 0, 0, 0], ["Ge", "2c", 0.5, 0, 0.5], ["O", "4h", 0.2001, 0, 0.5], ["O", "4i", 0, 0.3099, 0]], "relaxed_in": "r²SCAN", "starting_structure": "a calculated one, made by putting other elements into a structure from the Materials Project or the Crystallography Open Database and relaxing it with the learned potential PET-OMat"}, "values": {"filled_shells": {"Ti 3d": {"electrons_per_atom": 1.9, "centre_eV": -3.76, "lower_mark_eV": -6.2, "upper_mark_eV": -1.8}, "Ge 4s": {"electrons_per_atom": 0.6, "centre_eV": -8.12, "lower_mark_eV": -8.9, "upper_mark_eV": -6.1}, "Ge 4p": {"electrons_per_atom": 0.9, "centre_eV": -5.1, "lower_mark_eV": -6.2, "upper_mark_eV": -3.0}, "O 2p": {"electrons_per_atom": 4.9, "centre_eV": -3.08, "lower_mark_eV": -6.2, "upper_mark_eV": -1.1}}, "shares_within_0.3_eV_of_the_valence_band_top_percent": {"O 2p": 98, "Ti 3d": 1, "the rest": 1}, "shares_within_0.3_eV_of_the_conduction_band_bottom_percent": {"Ti 3d": 76, "Ge 4s": 11, "O 2p": 8, "the rest": 4}, "shares_of_the_highest_filled_state_percent": {"O 2p": 99, "Ti 3d": 1}, "shares_of_the_lowest_empty_state_percent": {"Ti 3d": 76, "Ge 4s": 14, "O 2p": 4, "the rest": 6}}, "ground_state": {"method": "r²SCAN", "program": "our DFT code", "energy_above_hull_meV_per_atom": 15, "magnetic_order": "none"}, "run_times": {"this_property": ["Our DFT code, r²SCAN single point with density of states (6 atoms, 324 k-points, 2,736-point k-mesh for the density of states): 15 s on 4 vCPUs (AMD EPYC)."]}}